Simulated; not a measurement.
{"formula": "C22H12Br4FeO2S16", "space_group": "P1", "property": "band gap", "method": {"name": "HSE06, without phonons or spin–orbit coupling", "program": "dft", "known_error": "In our tests HSE06 left no gap in two magnets that are measured to have one of about 1 eV or more."}, "notes": ["The calculation keeps the crystal's symmetry, so it could miss a gap that needs orbitals or charges to order, or atoms to pair.", "The remaining notes are on the crystal's structure and ground state.", "Without a U, r²SCAN+rVV10 can turn an insulating salt or complex with moments into a metal.", "r²SCAN+rVV10 can give a metal moments that are too large, or that the real one lacks, and can choose the wrong order."], "caution": "The crystal's structure or ground state is in some doubt; see the notes after the results.", "structure": {"cell": {"a": 6.696, "b": 7.075, "c": 19.273, "alpha": 82.24, "beta": 87.49, "gamma": 79.89}, "sites": [["Fe", "1a", 0.0093, 0.0007, -0.002], ["H", "1a", 0.2532, 0.0565, 0.1531], ["H", "1a", 0.3079, 0.1428, 0.8473], ["H", "1a", 0.3237, 0.5582, 0.0674], ["H", "1a", 0.3467, 0.6032, 0.9337], ["H", "1a", 0.4002, 0.3406, 0.1241], ["H", "1a", 0.4168, 0.4309, 0.8744], ["H", "1a", 0.5249, 0.7321, 0.1366], ["H", "1a", 0.5541, 0.8265, 0.8628], ["H", "1a", 0.6277, 0.9678, 0.1938], ["H", "1a", 0.6717, 0.0872, 0.7918], ["H", "1a", 0.6794, 0.5377, 0.1009], ["H", "1a", 0.7032, 0.6024, 0.8948], ["C", "1a", 0.0058, 0.0232, 0.4289], ["C", "1a", 0.0135, 0.4305, 0.586], ["C", "1a", 0.1931, 0.454, 0.462], ["C", "1a", 0.2067, 0.8984, 0.5448], ["C", "1a", 0.2257, 0.3639, 0.5959], ["C", "1a", 0.2165, 0.9752, 0.41], ["C", "1a", 0.243, 0.4776, 0.3921], ["C", "1a", 0.2468, 0.5279, 0.2566], ["C", "1a", 0.2714, 0.7359, 0.7463], ["C", "1a", 0.2628, 0.8324, 0.6123], ["C", "1a", 0.2783, 0.9903, 0.3401], ["C", "1a", 0.2991, 0.2918, 0.6624], ["C", "1a", 0.3013, 0.03, 0.207], ["C", "1a", 0.3455, 0.176, 0.7923], ["C", "1a", 0.3707, 0.4979, 0.1206], ["C", "1a", 0.392, 0.5846, 0.8796], ["C", "1a", 0.4448, 0.4834, 0.275], ["C", "1a", 0.4682, 0.7007, 0.7239], ["C", "1a", 0.4944, 0.9816, 0.2279], ["C", "1a", 0.5333, 0.1447, 0.7637], ["C", "1a", 0.5564, 0.5753, 0.1383], ["C", "1a", 0.5808, 0.6716, 0.8596], ["O", "1a", 0.8686, 0.0845, 0.3879], ["O", "1a", 0.8856, 0.4401, 0.6331], ["S", "1a", 0.0671, 0.54, 0.3257], ["S", "1a", 0.0897, 0.8241, 0.6819], ["S", "1a", 0.1131, 0.0517, 0.2708], ["S", "1a", 0.1476, 0.2768, 0.7373], ["S", "1a", 0.1463, 0.5753, 0.173], ["S", "1a", 0.1701, 0.7089, 0.831], ["S", "1a", 0.3853, 0.3763, 0.5229], ["S", "1a", 0.3882, 0.8997, 0.4771], ["S", "1a", 0.4948, 0.4411, 0.3643], ["S", "1a", 0.5133, 0.7431, 0.6334], ["S", "1a", 0.5311, 0.9454, 0.3166], ["S", "1a", 0.5532, 0.2087, 0.6749], ["S", "1a", 0.6624, 0.4643, 0.2218], ["S", "1a", 0.6847, 0.6242, 0.7741], ["S", "1a", 0.9579, 0.9855, 0.5219], ["S", "1a", 0.9479, 0.4988, 0.4952], ["Br", "1a", 0.3623, -0.0038, -0.0009], ["Br", "1a", 0.8587, 0.1347, 0.0967], ["Br", "1a", 0.873, 0.1978, 0.8975], ["Br", "1a", 0.9481, 0.6821, 0.0001]], "relaxed_in": "r²SCAN+rVV10", "starting_structure": "a measured one from the Crystallography Open Database"}, "values": {"band_gap_eV": 0.0}, "ground_state": {"method": "r²SCAN+rVV10", "program": "dft", "energy_above_hull_meV_per_atom": 229, "band_gap_eV": 0.0, "magnetic_order": "ferromagnetic", "kind_of_order_is_decided_in_this_method": false}, "notes_on_the_results": {"notes": ["It isn't counted as a half-metal in HSE06: the minority spin has a gap of 0.45 eV, but the Fermi level lies at or beyond its lower edge.", "The remaining notes are on the crystal's structure and ground state.", "The magnetic order is undecided, since the lowest states are too close to rank with confidence.", "The ground state's Fermi level lies about 0.6 eV above a gap of about 0.4 eV, with 3 electrons between them for every 57 atoms, and about 0.7 eV below a gap of about 0.4 eV, with 6 holes between them for every 57 atoms."]}, "run_times": {"this_property": ["HSE06 single point with band energies, 2 runs (57 atoms, 9 k-points, bands at 11 k-points, spin-polarised): 3.9 to 4.7 min each on 32 vCPUs (Intel Xeon).", "PBEsol+U single point, 2 runs (57 atoms, 4 k-points, spin-polarised): 32 to 41 s each on 4 vCPUs (Intel Xeon).", "PBEsol+U search for the lowest filling of the orbitals (57 atoms, 4 k-points, spin-polarised, light settings): 5.0 min on 4 vCPUs (Intel Xeon).", "Together these used 5.0 vCPU-hours."]}}